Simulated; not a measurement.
{"formula": "C9H11ClCu2O10", "space_group": "Cmcm", "property": "relaxed structure and formation energy", "method": {"name": "r²SCAN+rVV10", "program": "dft", "known_error": "On molecular and organic crystals with hydrogen in our tests, none with a Hubbard U, it put 14 formation energies 0.1 eV per atom below their measured enthalpies, and made volumes 5% too small, on average. Its competing phases and elements may have used any of our builds. Put on one zero, their energies agreed within 0.13 meV per atom in nine of ten, but about one magnetic run in fifty ended in another state."}, "notes": ["The hull is built from a list of measured and predicted phases of these elements, in the same method. Most of those were relaxed by a learned potential and then loosely by DFT, which in a few left the potential's cell as it was.", "In our tests the cohesive energies of 22 transition metals missed by 0.4 eV per atom on average, and a compound carries its elements' errors in proportion.", "The formation energy leaves out zero-point energy, which matters with so much hydrogen.", "An organic compound can lie far above the hull and still keep, since its bonds change only over high barriers.", "The groups are judged by their atoms' distances, and leave out bonds to metals.", "A label such as H1 counts that element's sites, in the structure's order.", "The formation energy is relative to fcc Cu, H₂ molecules, graphite, O₂ molecules and Cl₂ molecules.", "Our list of phases has no other structure of this formula, so none was compared.", "r²SCAN binds monovalent Cu in oxides too weakly against divalent Cu and the metal, by about 0.1 eV for each Cu atom in our test against measurement. So it makes Cu₂O unstable against CuO and Cu, though the real one is stable. r²SCAN binds monovalent Cu in halides too weakly against divalent Cu and the metal, by 0.3 to 0.5 eV for each Cu atom in our tests against measurement. So it makes the real CuCl, CuBr and CuI unstable, and halides with less Cu too stable.", "Without a U, the gap in r²SCAN+rVV10 of a compound with moments on an open d shell can be several times too narrow.", "r²SCAN+rVV10 can choose the wrong magnetic order, or give one to a crystal that really has none."], "caution": "Some of these results are doubtful; see the notes after them.", "values": {"formation_energy_eV_per_atom": -0.717, "energy_above_hull_meV_per_atom": 138, "cohesive_energy_eV_per_atom": 4.75, "band_gap_eV": 1.68, "gap_is_direct": true, "least_direct_gap_eV": 1.68, "density_g_per_cm3": 1.97, "volume_Å3_per_atom": 11.3, "magnetic_order": "antiferromagnetic", "kind_of_order_is_decided_in_this_method": true, "net_moment_μB_per_formula_unit": 0.0, "covalent_groups_of_non_metals_per_formula_unit": {"C9H3O6": 1, "H2O": 4}, "dimensions_of_bonding": 2, "is_polar": false, "nearest_neighbours_Å": {"H–O": 0.98, "H–C": 1.08, "C–O": 1.23, "C–C": 1.39, "Cu–O": 1.9, "H–Cl": 2.17}, "neighbours": {"Cu": "5 O (4 at 1.90 to 1.99 and 1 at 2.48 Å) and 1 Cl at 2.86 Å", "H1 and H2": "1 C at 1.08 Å", "H3": "1 O at 0.98 Å, facing 1 Cl at 2.17 Å (O–H···Cl 157°)", "H4": "1 O at 0.98 Å, facing 1 O at 1.81 Å (O–H···O 157°)", "C1 and C6": "2 O at 1.23 to 1.32 Å (121 to 129° apart) and 1 C at 1.49 to 1.50 Å", "C2 and C5": "3 C at 1.39 to 1.50 Å", "C3 and C4": "1 H at 1.08 Å and 2 C at 1.39 Å (C–C–C 120°)", "O1 and O3": "1 C at 1.26 to 1.32 Å and 1 Cu at 1.90 to 1.99 Å (C–O–Cu 100 to 149°)", "O2": "1 C at 1.23 Å and 1 Cu at 2.48 Å (C–O–Cu 81°)", "O4": "2 H at 0.98 Å (103° apart) and 1 Cu at 1.96 Å", "Cl": "4 H at 2.17 Å (bonded to other atoms) and 2 Cu at 2.86 Å (Cu–Cl–Cu 99°)"}, "shortest_distances_of_other_pairs_Å": {"Cu–C": 2.58}, "lowest_mixture_of_other_formulas": [{"formula": "H2O", "space_group": "R-3", "share_of_atoms": 0.5, "formation_energy_eV_per_atom": -1.067, "structure_is_from": "the Materials Project"}, {"formula": "CO2", "space_group": "Pa-3", "share_of_atoms": 0.204, "formation_energy_eV_per_atom": -1.384, "structure_is_from": "the Materials Project"}, {"formula": "C", "share_of_atoms": 0.204}, {"formula": "Cu3Cl4", "space_group": "I-42m", "share_of_atoms": 0.053, "formation_energy_eV_per_atom": -0.725, "structure_is_from": "OQMD"}, {"formula": "Cu", "share_of_atoms": 0.038}], "energy_above_that_mixture_meV_per_atom": 138}, "structure": {"cell": {"a": 14.148, "b": 14.689, "c": 7.181}, "sites": [["Cu", "8g", 0.1532, 0.1103, 0.25], ["H", "4c", 0, 0.6213, 0.25], ["H", "8g", 0.1507, 0.367, 0.25], ["H", "16h", 0.0959, 0.0957, 0.578], ["H", "16h", 0.2021, 0.0743, 0.5836], ["C", "4c", 0, 0.2562, 0.25], ["C", "4c", 0, 0.3582, 0.25], ["C", "4c", 0, 0.5476, 0.25], ["C", "8g", 0.0853, 0.4054, 0.25], ["C", "8g", 0.0853, 0.5003, 0.25], ["C", "8g", 0.1741, 0.5542, 0.25], ["O", "8g", 0.08, 0.2191, 0.25], ["O", "8g", 0.1741, 0.6377, 0.25], ["O", "8g", 0.2544, 0.5083, 0.25], ["O", "16h", 0.1561, 0.1144, 0.5229], ["Cl", "4c", 0, -0.0168, 0.25]], "relaxed_in": "r²SCAN+rVV10", "before_relaxation": {"source": "a measured one from the Crystallography Open Database", "space_group": "Cmcm", "cell": {"a": 14.364, "b": 14.146, "c": 7.464}, "sites": [["Cu", "8g", 0.143, 0.1336, 0.25], ["H", "4c", 0, 0.6609, 0.25], ["H", "8g", 0.1394, 0.4146, 0.25], ["H", "16h", 0.0975, 0.108, 0.5627], ["H", "16h", 0.1958, 0.1056, 0.5577], ["C", "4c", 0, 0.2926, 0.25], ["C", "4c", 0, 0.3989, 0.25], ["C", "4c", 0, 0.5952, 0.25], ["C", "8g", 0.0835, 0.4477, 0.25], ["C", "8g", 0.0843, 0.5462, 0.25], ["C", "8g", 0.1753, 0.5981, 0.25], ["O", "8g", 0.0761, 0.2542, 0.25], ["O", "8g", 0.1774, 0.6858, 0.25], ["O", "8g", 0.2486, 0.5469, 0.25], ["O", "16h", 0.1467, 0.1353, 0.5177], ["Cl", "4c", 0, 0.0097, 0.25]]}}, "measured": ["Measured at an unlisted temperature: a = 14.364 Å, b = 14.146 Å and c = 7.464 Å (Xu et al., Journal of Solid State Chemistry, 2017; COD 1560608). The relaxed volume is 1.6% smaller. In the measured cell, the relaxed fractional coordinates put the farthest atom 0.69 Å from its measured place. One C atom's 2 nearest O in the measured crystal lie at a mean of 1.22 Å, and in the relaxed one the same atoms lie at a mean of 1.26 Å. Either the calculation or the measurement may be at fault, since published coordinates are often much less sure than the cell."], "notes_on_the_results": {"notes": ["DFT reaches this structure both by itself and after a learned potential has taken the relaxation's first steps. No distortion of lower symmetry was looked for, except any that an order of spins or orbitals brings, so the crystal may be unstable against one.", "The crystal's relaxation moved far from the starting structure.", "Through its 5 O and 1 Cl, Cu shares a corner with 1 Cu (Cu–Cl–Cu 99°). That count leaves out C.", "The strongest bonds, judged by their lengths, form layers, and the shortest contact between those is H–O at 1.81 Å. Between atoms other than H it is O–O at 2.74 Å.", "The band gap is direct, at the zone-boundary point k = (0.5, 0.5, 0). Here k is in the reciprocal axes of the conventional cell."]}, "run_times": {"relaxation_and_ground_state": ["The learned potential PET-MAD, first guess at the structure, which DFT may not use (66 atoms): 39 s on 4 vCPUs (AMD EPYC).", "r²SCAN+rVV10 single point, 14 runs: from 10 s (66 atoms, 16 k-points, light settings) to 36 s (132 atoms, 8 k-points, spin-polarised, light settings) on 16 vCPUs (AMD EPYC), summing to 5.6 min.", "r²SCAN+rVV10 relaxation, 5 runs (66 atoms, spin-polarised): from 38 s (8 k-points, 10 steps) to 82 s (54 k-points, 3 steps) on 16 vCPUs (AMD EPYC), summing to 4.7 min.", "r²SCAN+rVV10 single point with band energies, 2 runs (66 atoms, 54 k-points, spin-polarised): 53 s (bands at 15 k-points) and 64 s (bands at 28 k-points) on 16 vCPUs (AMD EPYC).", "Together these used 3.3 vCPU-hours."]}}